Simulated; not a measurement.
{"reaction": "Mg(OSiMe3)2 → Mg(OSiMe3) + OSiMe3", "what": "Loss of OSiMe3 from bis(trimethylsiloxo)magnesium as a radical, in the gas", "ligands": {"OSiMe3": "trimethylsiloxo"}, "about": "Each species is calculated as one uncharged molecule in vacuum, in its lowest form found, whatever its form in a real solid, liquid or vapour. Molecules are chosen to fill series, and some have never been made.", "series": ["Loss of OSiMe3 from M(OSiMe3)2 as a radical, in the gas", "Loss of X from MgX2 as a radical, in the gas", "Loss of OSiMe3 from Mg(OSiMe3)Z as a radical, in the gas"], "method": {"program": "The DFT code, in Gaussian basis sets, with all electrons and scalar relativity (X2C).", "structures": "Shapes, conformers and spins were searched with the learned potential OrbMol-v2. The lowest few of each spin were then relaxed in PBE0-D3(BJ), which also gave the harmonic vibrations. That used x2c-TZVPPall on C and H, and the energies' basis on other atoms.", "energies": "Single points on those structures, each with a search for lower electronic states, in x2c-TZVPPall (quadruple zeta from K on) with added diffuse functions, and with no counterpoise correction. Open shells are unrestricted, and so is a singlet where that lowers it. Each species has the spin that is lowest in ωB97M-V, which is the main method. ωB97M(2) is a double hybrid.", "CCSD(T)": "On restricted Hartree–Fock orbitals, in x2c-TZVPPall, plus MP2's change on going to x2c-QZVPPall with added diffuse functions. Hf to Hg instead have cc-pwCVTZ-PP and cc-pwCVQZ-PP, with core potentials. The valence is correlated, with any shells just under it, and the rest is frozen. It isn't extrapolated to a complete basis.", "thermal_terms": "An ideal gas at 1 bar, of rigid rotors with PBE0-D3(BJ)'s unscaled harmonic vibrations. The entropy of modes under about 100 cm⁻¹ is damped by Grimme's formula. Only one conformer counts, so entropies and free energies of floppy molecules are rough. All the methods share these terms, and the spin–orbit shift.", "charges_and_bond_orders": "Intrinsic charges and spin populations come from the DFT code's own form of intrinsic atomic orbitals, and bond orders are Wiberg–Mayer indices in similar orbitals.", "spin_orbit_coupling": "Only degenerate radicals' first-order lowering is counted, from their PBE0 orbitals, or for a free atom from the DFT code's built-in PBE atom."}, "check_against_measurements": "This reaction counts as unchecked, as the check had too few cases like it. On 36 measured main-group bond enthalpies (nearly all to H, halogens or alkyls, and none of them to Ga or In), ωB97M-V is off by a mean of 10 kJ/mol (3.1%), and passes the marks that were set beforehand.", "check_of_the_search": "Of 139 random reactions that were searched again, with 2.5 times the effort and other random starts, 0 of 263 species and 2 of 32 saddles came out over 4 kJ/mol lower. The largest fall in a barrier was 41 kJ/mol (13%). The reaction enthalpies moved by a mean of 0.1 kJ/mol (0.04%). That leaves out 1 whose repeat hadn't ended.", "products_less_reactants": {"enthalpy_at_298_K_kJ_per_mol": {"ωB97M-V": 481.2, "PBE0-D3(BJ)": 451.0, "r²SCAN-D4": 451.8, "ωB97M(2)": 468.6, "CCSD(T)": 491.3}, "agreement": "The 5 values agree on its sign. They span 40 kJ/mol, or 8% of ωB97M-V's.", "its_parts_kJ_per_mol": {"ωB97M-V electronic energy": 489.7, "spin–orbit shift": -0.7, "PBE0-D3(BJ) zero-point energy": -7.5, "heating to 298 K": -0.2}, "PBE0-D3(BJ)_entropy_at_298_K_J_per_mol_K": 173, "ωB97M-V_Gibbs_energy_at_1_bar_kJ_per_mol": {"298 K": 430, "500 K": 392, "700 K": 354}, "D3(BJ)_dispersion's_part_of_PBE0's_value_kJ_per_mol": 4.3}, "the_broken_bond_in_PBE0-D3(BJ)": {"ligand": "OSiMe3", "distances_Å": {"Mg–O": 1.78}, "bond_order": 0.3, "relaxed_force_constant_N_per_m": 343, "ligand's_intrinsic_charge_e": -0.87, "ligand's_Bader_charge_e": -0.88, "electronic_energy_to_part_the_unrelaxed_fragments_kJ_per_mol": 468, "their_relaxation_afterwards_kJ_per_mol": {"the rest": 0, "the ligand": -9}}, "ceilings_on_the_rate": {"method": "A rough ceiling, as no path was searched: the equilibrium constant, times the rate at which the two products would rejoin if every collision of hard spheres 5 Å across did so, and at most kT/h. A barrier to rejoining, a change of spin or the need to line up makes the real rate lower, perhaps by powers of ten. It's the forward rate alone, in the high-pressure limit, so a small molecule at a reactor's pressure can be far slower, and a surface far faster. The rates aren't checked against measurements, and an error of 10 kJ/mol changes one 8-fold at 300 °C. The methods share their entropies, whose error can be tenfold too, and isn't in the spread.", "200 °C": {"log10_of_the_rate_per_s": {"ωB97M-V": -34.1, "PBE0-D3(BJ)": -30.7, "r²SCAN-D4": -30.8, "ωB97M(2)": -32.7, "CCSD(T)": -35.2}, "spread_across_methods_in_powers_of_ten": 4.5, "in_ωB97M-V": {"set_by": "the products' parting", "ΔH_kJ_per_mol": 479, "log10_of_the_prefactor_of_exp(−ΔH/RT)_per_s": 18.8}}, "300 °C": {"log10_of_the_rate_per_s": {"ωB97M-V": -24.8, "PBE0-D3(BJ)": -22.0, "r²SCAN-D4": -22.1, "ωB97M(2)": -23.6, "CCSD(T)": -25.7}, "spread_across_methods_in_powers_of_ten": 3.7, "in_ωB97M-V": {"set_by": "the products' parting", "ΔH_kJ_per_mol": 478, "log10_of_the_prefactor_of_exp(−ΔH/RT)_per_s": 18.8}}, "400 °C": {"log10_of_the_rate_per_s": {"ωB97M-V": -18.2, "PBE0-D3(BJ)": -15.9, "r²SCAN-D4": -15.9, "ωB97M(2)": -17.2, "CCSD(T)": -19.0}, "spread_across_methods_in_powers_of_ten": 3.1, "in_ωB97M-V": {"set_by": "the products' parting", "ΔH_kJ_per_mol": 477, "log10_of_the_prefactor_of_exp(−ΔH/RT)_per_s": 18.8}}}, "species": [{"species": "Mg(OSiMe3)2", "name": "bis(trimethylsiloxo)magnesium", "formula": "C6H18MgO2Si2", "spin": "singlet", "starts_relaxed": {"by the learned potential": 32, "by DFT, until clearly higher": 1}, "in_PBE0-D3(BJ)": {"bonds_to_the_centre": [{"ligand": "OSiMe3", "count": 2, "distances_Å": {"Mg–O": 1.78}, "bond_order": 0.3, "relaxed_force_constant_N_per_m": 343, "ligand's_intrinsic_charge_e": -0.87}], "angles_degrees": {"O–Mg–O": [180]}, "centre's_charge_e": {"intrinsic": 1.73, "Bader": 1.76}, "dipole_moment_D": 0.01, "highest_filled_level_eV": -7.55, "orbital_gap_eV": 6.23, "zero_point_energy_kJ_per_mol": 604.2, "entropy_at_298_K_J_per_mol_K": 593, "strongest_harmonic_infrared_bands_[cm⁻¹,km/mol]": [[851, 416], [871, 152], [1103, 1205], [1269, 264], [3124, 186]], "atoms_Å": "Mg 0.000 0.000 0.000; C 4.229 -0.786 -0.937; Si 2.624 -1.601 -1.456; C 2.474 -1.518 -3.322; C 2.655 -3.399 -0.927; O 1.369 -0.842 -0.766; H 4.356 -0.825 0.148; H 5.092 -1.281 -1.391; H 4.252 0.264 -1.239; H 2.464 -0.482 -3.669; H 3.311 -2.024 -3.811; H 1.552 -1.995 -3.663; H 1.736 -3.911 -1.223; H 2.752 -3.487 0.158; H 3.494 -3.932 -1.380; C -1.989 3.218 2.248; Si -2.599 1.623 1.474; C -3.914 2.028 0.201; C -3.355 0.548 2.810; O -1.366 0.844 0.768; H -1.226 3.020 3.005; H -1.551 3.877 1.494; H -2.804 3.762 2.732; H -4.757 2.555 0.654; H -3.510 2.663 -0.591; H -4.301 1.118 -0.265; H -3.732 -0.389 2.392; H -4.191 1.053 3.301; H -2.618 0.300 3.578"}}, {"species": "Mg(OSiMe3)", "name": "(trimethylsiloxo)magnesium", "formula": "C3H9MgOSi", "spin": "doublet", "⟨S²⟩_in_ωB97M-V": 0.75, "starts_relaxed": {"by the learned potential": 24, "by DFT, until clearly higher": 1}, "in_PBE0-D3(BJ)": {"bonds_to_the_centre": [{"ligand": "OSiMe3", "count": 1, "distances_Å": {"Mg–O": 1.799}, "bond_order": 0.25, "relaxed_force_constant_N_per_m": 306, "ligand's_intrinsic_charge_e": -0.92}], "centre's_charge_e": {"intrinsic": 0.92, "Bader": 0.91}, "centre's_intrinsic_spin_population": 0.92, "dipole_moment_D": 2.59, "highest_filled_level_eV": -5.55, "orbital_gap_eV": 3.1, "zero_point_energy_kJ_per_mol": 301.3, "entropy_at_298_K_J_per_mol_K": 399, "strongest_harmonic_infrared_bands_[cm⁻¹,km/mol]": [[757, 52], [849, 192], [1067, 598], [1266, 136], [3123, 98]], "atoms_Å": "Mg 0.000 0.000 0.000; C -1.121 -0.033 -4.287; Si 0.139 0.930 -3.285; C -0.229 2.762 -3.456; C 1.848 0.592 -3.981; O 0.072 0.490 -1.729; H -0.930 -1.108 -4.223; H -2.134 0.149 -3.919; H -1.092 0.249 -5.343; H -1.225 2.997 -3.073; H 0.494 3.359 -2.895; H -0.189 3.082 -4.500; H 1.916 0.883 -5.032; H 2.094 -0.470 -3.911; H 2.610 1.149 -3.430"}}, {"species": "OSiMe3", "name": "trimethylsiloxyl radical", "formula": "C3H9OSi", "smiles": "C[Si](C)(C)[O]", "spin": "doublet", "⟨S²⟩_in_ωB97M-V": 0.754}], "run_times": ["search over shapes, conformers and spins, with the learned potential OrbMol-v2, 3 runs (14 to 29 atoms): 21 to 90 s each on 4 vCPUs (AMD EPYC).", "PBE0-D3(BJ) relaxations and vibrations, in the DFT code (29 atoms): 89 s on 16 vCPUs (AMD EPYC).", "single points in four functionals, with PBE0's charges and bond orders, in the DFT code (29 atoms): 70 s on 16 vCPUs (AMD EPYC).", "PBE0-D3(BJ) relaxations and vibrations, in the DFT code (15 atoms): 48 s on 8 vCPUs (AMD EPYC).", "single points in four functionals, with PBE0's charges and bond orders, in the DFT code (15 atoms): 56 s on 8 vCPUs (AMD EPYC).", "PBE0-D3(BJ) relaxations and vibrations, in the DFT code (14 atoms): 65 s on 4 vCPUs (AMD EPYC).", "single points in four functionals, with PBE0's charges and bond orders, in the DFT code (14 atoms): 90 s on 4 vCPUs (AMD EPYC).", "CCSD(T) in a triple-zeta basis, and MP2 in a quadruple-zeta one, in the DFT code (29 atoms): 44 s on one H200.", "CCSD(T) in a triple-zeta basis, and MP2 in a quadruple-zeta one, in the DFT code, 2 runs (14 to 15 atoms): 172 to 504 s each on 16 vCPUs (AMD EPYC).", "PBE0-D3(BJ) single points of the two unrelaxed fragments, in the DFT code (14 atoms): 13 s on 8 vCPUs (AMD EPYC)."]}